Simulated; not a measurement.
{"formula": "NiTiTaO6", "space_group": "P4_2nm", "property": "altermagnetism and spin splitting", "method": {"name": "r²SCAN+U (U = 2.4 eV on Ni and 1.4 eV on Ti)", "program": "dft", "known_error": "Its classing of a given order agreed with a second analysis for all 137 antiferromagnets in our tests, so it is as sure as the calculated order and structure."}, "notes": ["These values belong to the calculated collinear order, which may well not be the real one, and another order would have others.", "In the calculated order, spins are opposed in half of the Ni–Ni pairs at 4.65 Å and in half at 5.51 Å. The real crystal's pattern can be another.", "The values leave out spin–orbit coupling.", "The remaining notes are on the crystal's structure and ground state.", "In our tests on oxides, the gap in r²SCAN with a U missed measured ones by 0.5 eV on average, and was about as often too wide as too narrow.", "r²SCAN+U can choose the wrong magnetic order, or give one to a crystal that really has none."], "values": {"is_altermagnet": false, "largest_spin_moment_within_a_sphere_μB": 1.05, "best_other_order_less_best_altermagnet_meV_per_magnetic_atom": -17}, "structure": {"cell": {"a": 4.649, "c": 8.836}, "sites": [["Ni", "2a", 0, 0, 0], ["Ti", "2a", 0, 0, 0.3337], ["Ta", "2a", 0, 0, 0.665], ["O", "4c", 0.1916, 0.1916, 0.4976], ["O", "4c", 0.1923, 0.1923, 0.1641], ["O", "4c", 0.195, 0.195, 0.8359]], "relaxed_in": "r²SCAN+U (U = 2.4 eV on Ni and 1.4 eV on Ti)", "starting_structure": "a calculated one from the Alexandria database"}, "ground_state": {"method": "r²SCAN+U", "program": "dft", "energy_above_hull_meV_per_atom": 75, "magnetic_order": "antiferromagnetic"}, "notes_on_the_results": {"notes": ["It isn't an altermagnet, since a translation takes one spin's atoms to the other's, which makes the two spins' bands the same at every k-point. Of the orders that were searched, the best altermagnet lies 17 meV per Ni higher. That compares the best order of each sort on the structure and k-points of the search's rougher runs, and so leaves out what each gains by relaxing."]}}